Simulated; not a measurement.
{"material": "amorphous SiO₂/largely crystalline HfO₂ with an oxide layer of 75% Ce and 25% Eu", "family": "dipole layers between amorphous silica and largely crystalline hafnia", "design": {"dopant": "Eu", "codopant": "Ce", "share": 75}, "added_cations_1e14_per_cm2": {"Ce": 5.44, "Eu": 1.81}, "method": "Learned potentials made this structure. NEP89 quenched the two films, and PET-MAD relaxed them, and then, with every mass set to 25 u, melted the middle of the stack at 5000 K, held it at 3200 K for 4.5 ps, cooled it to 1400 K in 9 ps and then to 100 K, and relaxed it. r²SCAN in VASP at 420 eV (PAW, Γ point, dipole correction) then relaxed it for up to 12 steps, towards 0.12 eV/Å. Atoms tagged 0 stayed where the potentials put them, and those tagged 2 moved as one body. A threshold shift is the vacuum step of a blank, which is the same stack with a layer of HfO₂, less this stack's. The learned potential is poor for open 4f shells, so it melted Y in place of Eu, and only the DFT relaxation tells the two apart. There Eu is trivalent, with its 4f electrons held in the core, so their levels are left out of the gap. Our DFT code has no PAW file of Eu, Gd or Yb with 4f in the core, so VASP calculated these cells. The undoped ones are our DFT code's.", "check_against_measurements": "This method missed its check: for six elements, differences between mean shifts were 0.32 V off, where 0.25 was allowed and predicting no change gives 0.44. That supports a large change's direction, and not its size. The other quantities are unchecked. No measured shift was compared for Ce. No measured shift was compared for Eu.", "limits": "There is no silicon channel, gate metal or fixed charge, and the layer was put at the interface by hand. The potentials have no explicit long-range electrostatics. PET-MAD's energies favour large dipoles more than r²SCAN's do, so it probably exaggerates differences between layers. The slab's free faces can set its gap. The melt's height is fixed by an assumed volume for each oxide, which the added thickness mostly repeats.", "note": "This is one small glass. Its step scatters from glass to glass by 0.6 to 1.2 V, depending on the layer, so only the mean of many is a prediction. A state's shares are of its weight inside VASP's PAW spheres, and another division would give other shares.", "zero_of_the_shifts": "The blank only adds HfO₂ to HfO₂, which should shift nothing, yet its vacuum step lies 0.26 ± 0.05 V from that of the stack with no layer, for an unknown cause. So the zero of these shifts is unsure by about that much, and those from the blank were mostly more negative than the measured ones.", "threshold_shift_of_all_cells_V": {"mean": -0.483, "standard_error": 0.062, "cells": 123, "mean_from_the_stack_with_no_layer": -0.203}, "r2SCAN": {"vacuum_step_hafnia_less_silica_eV": -1.141, "slab_gap_eV": 1.307, "highest_filled_state_shares": {"O": 0.89, "Si": 0.01, "Hf": 0.0, "Ce": 0.04, "Eu": 0.06}, "lowest_empty_state_shares": {"O": 0.01, "Si": 0.0, "Hf": 0.0, "Ce": 0.99, "Eu": 0.0}, "threshold_shift_V": -0.681, "largest_force_left_eV_per_angstrom": 0.09, "dopants": {"Ce": {"effective_coordination_number": 4.93, "oxygen_bond_angstrom": 2.232, "share_of_its_oxygens_on_Si": 0.33, "share_of_its_oxygens_on_Hf": 0.7}, "Eu": {"effective_coordination_number": 4.94, "oxygen_bond_angstrom": 2.281, "share_of_its_oxygens_on_Si": 0.64, "share_of_its_oxygens_on_Hf": 0.55}}, "Si_O_Si_bridges": 39, "oxygens_on_one_Si": 18, "O_O_bonds": 0}, "structure_from_the_learned_potentials": {"cell_angstrom": [10.5, 10.5, 29.0], "elements": "O O Si O O O O O O Si Si Si Si O O Si O Si O O O Si Si O O Si O O Si O O O O Si O Si Si O O Si O O O O O O O O Si O O O Si O O O O Si Si Si Si O Si Si O O O O O Si O O Hf O O Hf O Hf Hf O O O Hf Hf O O Hf O Hf O Hf O O O Hf O Hf O O O O O Hf O O O O O O O O O O O O O O O O Hf O O Hf Hf O O O Hf O O Hf Hf O O O Hf O O Hf Hf O Hf Hf Hf O O O O O O Ce O O Eu Ce O O O Ce Eu O O Ce Ce O Ce O", "tags": "11001001010010001110111011101010100111100110100101100101011000010011101021212121212121112222221211111221222211121111211111121122221122221221212211111111111111111111111", "positions_angstrom": [[9.602, 3.07, 12.901], [4.438, 8.665, 9.647], [0.344, 5.976, 5.975], [9.718, 9.804, 5.164], [6.142, 3.731, 13.021], [4.152, 6.838, 7.662], [7.251, 0.693, 5.048], [6.433, 5.586, 11.14], [0.529, 8.757, 7.283], [7.095, 0.893, 10.793], [0.458, 9.596, 8.655], [3.5, 6.407, 6.235], [5.391, 4.532, 11.805], [6.832, 5.11, 6.525], [0.654, 3.058, 7.707], [5.507, 4.121, 6.394], [7.103, 9.98, 9.548], [8.353, 9.065, 10.391], [7.819, 5.687, 8.856], [6.113, 8.684, 7.668], [6.744, 1.927, 9.48], [5.265, 2.597, 9.218], [7.844, 5.884, 10.456], [4.323, 5.068, 5.778], [1.708, 3.234, 12.693], [2.086, 1.668, 12.9], [10.233, 6.227, 16.25], [5.189, 3.599, 7.902], [0.729, 2.166, 9.055], [5.562, 2.706, 5.522], [8.089, 7.503, 10.716], [8.28, 10.356, 7.251], [1.992, 7.785, 14.407], [6.818, 10.139, 7.935], [4.544, 0.043, 5.132], [4.188, 0.451, 14.361], [5.07, 6.898, 15.653], [2.854, 8.01, 11.9], [9.57, 9.196, 9.385], [5.759, 1.071, 5.685], [3.595, 9.379, 7.282], [4.575, 7.282, 14.133], [4.866, 3.562, 10.518], [9.48, 6.137, 6.905], [8.977, 3.788, 15.316], [8.721, 3.647, 7.256], [3.735, 7.748, 5.273], [2.001, 0.636, 11.678], [0.486, 8.895, 5.648], [9.97, 2.444, 10.117], [0.205, 7.894, 11.969], [1.92, 6.02, 6.453], [4.563, 8.34, 8.086], [7.834, 2.189, 11.582], [1.916, 9.595, 5.204], [1.568, 6.272, 10.351], [0.292, 7.362, 5.079], [1.481, 7.735, 10.957], [3.315, 8.07, 13.475], [8.717, 0.44, 5.78], [3.476, 9.358, 5.654], [0.119, 4.393, 5.497], [10.071, 3.192, 6.491], [9.162, 3.148, 11.343], [9.642, 1.796, 5.778], [0.574, 0.648, 8.279], [1.534, 8.979, 9.792], [3.655, 1.663, 13.421], [3.854, 9.622, 13.46], [8.234, 5.179, 7.392], [8.228, 10.239, 11.499], [5.866, 0.78, 7.281], [6.603, 5.967, 22.425], [6.563, 0.59, 20.403], [4.854, 7.081, 22.134], [10.282, 7.268, 13.815], [6.602, 4.594, 23.897], [4.918, 10.128, 19.7], [1.356, 3.304, 23.525], [8.227, 0.986, 18.141], [3.105, 4.595, 23.896], [2.6, 3.001, 19.348], [8.355, 8.554, 23.521], [1.745, 5.953, 15.841], [1.357, 9.809, 21.938], [10.165, 0.639, 20.364], [6.356, 7.228, 18.534], [10.054, 5.748, 20.198], [3.103, 5.967, 22.423], [3.104, 9.844, 23.897], [10.104, 0.721, 22.421], [10.104, 4.597, 23.898], [3.104, 2.154, 23.952], [6.604, 7.404, 23.95], [1.253, 9.98, 19.743], [1.356, 4.558, 21.941], [0.463, 3.337, 14.509], [8.106, 6.932, 17.572], [6.944, 6.027, 20.119], [1.56, 0.216, 17.892], [1.69, 8.049, 19.577], [8.352, 4.559, 21.942], [8.355, 3.303, 23.525], [6.91, 9.156, 18.842], [10.104, 2.155, 23.949], [3.103, 7.403, 23.948], [4.854, 1.832, 22.135], [10.104, 7.406, 23.949], [5.722, 0.648, 14.774], [5.719, 8.133, 16.538], [1.083, 1.299, 14.132], [8.353, 9.808, 21.937], [10.105, 8.918, 15.034], [10.004, 3.318, 19.158], [4.486, 3.203, 17.524], [1.533, 5.475, 18.092], [8.354, 7.083, 22.134], [2.968, 5.645, 20.239], [4.89, 0.515, 17.956], [8.286, 4.432, 19.75], [3.088, 0.306, 20.279], [6.714, 3.269, 19.919], [9.077, 2.554, 17.175], [6.604, 0.718, 22.425], [8.101, 4.299, 17.695], [0.33, 2.183, 16.386], [10.104, 9.847, 23.891], [1.355, 8.554, 23.521], [4.854, 9.805, 21.94], [1.356, 1.835, 22.134], [8.365, 10.357, 19.742], [1.206, 4.343, 19.784], [4.855, 4.556, 21.939], [6.605, 2.154, 23.951], [6.605, 9.845, 23.896], [4.855, 8.551, 23.523], [2.041, 3.966, 15.73], [8.354, 1.834, 22.133], [3.104, 0.718, 22.425], [3.085, 6.929, 18.558], [1.354, 7.084, 22.133], [8.199, 5.642, 15.913], [10.103, 5.969, 22.425], [4.855, 3.302, 23.523], [4.25, 1.329, 9.287], [5.722, 0.583, 11.587], [2.019, 2.677, 9.801], [6.2, 5.745, 15.673], [4.893, 5.819, 18.442], [0.75, 5.466, 14.053], [7.379, 2.33, 13.943], [3.655, 6.476, 16.401], [8.514, 6.57, 14.163], [6.537, 10.396, 16.767], [10.295, 7.173, 18.296], [4.52, 8.228, 19.202], [1.612, 7.852, 17.065], [7.979, 1.435, 15.722], [2.846, 2.158, 17.254], [2.488, 4.434, 10.972], [4.025, 5.195, 12.238], [9.805, 9.079, 18.993], [1.146, 9.923, 15.847], [4.8, 3.997, 19.582], [8.892, 4.741, 11.01], [3.797, 10.38, 10.762], [3.232, 0.341, 15.674]]}, "structure_after_r2SCAN": {"cell_angstrom": [10.5, 10.5, 29.0], "elements": "O O Si O O O O O O Si Si Si Si O O Si O Si O O O Si Si O O Si O O Si O O O O Si O Si Si O O Si O O O O O O O O Si O O O Si O O O O Si Si Si Si O Si Si O O O O O Si O O Hf O O Hf O Hf Hf O O O Hf Hf O O Hf O Hf O Hf O O O Hf O Hf O O O O O Hf O O O O O O O O O O O O O O O O Hf O O Hf Hf O O O Hf O O Hf Hf O O O Hf O O Hf Hf O Hf Hf Hf O O O O O O Ce O O Eu Ce O O O Ce Eu O O Ce Ce O Ce O", "tags": "11001001010010001110111011101010100111100110100101100101011000010011101021212121212121112222221211111221222211121111211111121122221122221221212211111111111111111111111", "positions_angstrom": [[9.568, 3.207, 12.876], [4.413, 8.719, 9.636], [0.344, 5.976, 5.975], [9.718, 9.804, 5.164], [6.08, 3.956, 12.986], [4.152, 6.838, 7.662], [7.251, 0.693, 5.048], [6.392, 5.708, 11.05], [0.529, 8.757, 7.283], [7.082, 0.944, 10.801], [0.458, 9.596, 8.655], [3.5, 6.407, 6.235], [5.34, 4.681, 11.721], [6.832, 5.11, 6.525], [0.654, 3.058, 7.707], [5.507, 4.121, 6.394], [7.107, 10.007, 9.545], [8.354, 9.13, 10.386], [7.815, 5.744, 8.828], [6.113, 8.684, 7.668], [6.775, 1.968, 9.47], [5.294, 2.633, 9.219], [7.83, 5.972, 10.419], [4.323, 5.068, 5.778], [1.614, 3.419, 12.566], [2.006, 1.854, 12.803], [10.234, 6.705, 16.042], [5.189, 3.599, 7.902], [0.733, 2.15, 9.042], [5.562, 2.706, 5.522], [8.091, 7.573, 10.708], [8.28, 10.356, 7.251], [1.999, 8.009, 14.318], [6.818, 10.139, 7.935], [4.544, 0.043, 5.132], [4.219, 0.757, 14.175], [5.072, 7.2, 15.541], [2.852, 8.179, 11.836], [9.575, 9.206, 9.379], [5.759, 1.071, 5.685], [3.595, 9.379, 7.282], [4.601, 7.506, 13.997], [4.891, 3.621, 10.495], [9.48, 6.137, 6.905], [8.956, 4.181, 15.207], [8.721, 3.647, 7.256], [3.735, 7.748, 5.273], [1.862, 0.698, 11.71], [0.486, 8.895, 5.648], [9.984, 2.51, 10.103], [0.203, 8.129, 11.951], [1.92, 6.02, 6.453], [4.563, 8.34, 8.086], [7.819, 2.273, 11.575], [1.916, 9.595, 5.204], [1.454, 6.428, 10.318], [0.292, 7.362, 5.079], [1.459, 7.883, 10.943], [3.321, 8.288, 13.392], [8.717, 0.44, 5.78], [3.476, 9.358, 5.654], [0.119, 4.393, 5.497], [10.071, 3.192, 6.491], [9.15, 3.224, 11.299], [9.642, 1.796, 5.778], [0.574, 0.648, 8.279], [1.567, 9.082, 9.769], [3.625, 1.889, 13.177], [3.819, 9.852, 13.422], [8.234, 5.179, 7.392], [8.251, 10.328, 11.478], [5.866, 0.78, 7.281], [6.584, 6.484, 22.229], [6.54, 1.072, 20.216], [4.835, 7.597, 21.938], [10.248, 7.569, 13.799], [6.582, 5.11, 23.701], [4.902, 10.587, 19.552], [1.336, 3.82, 23.329], [8.191, 1.491, 18.039], [3.086, 5.111, 23.7], [2.572, 3.505, 19.14], [8.335, 9.07, 23.325], [1.753, 6.266, 15.734], [1.337, 10.325, 21.742], [10.15, 1.113, 20.178], [6.337, 7.68, 18.382], [10.052, 6.253, 20.01], [3.084, 6.484, 22.226], [3.084, 10.36, 23.701], [10.085, 1.237, 22.225], [10.085, 5.113, 23.702], [3.085, 2.67, 23.755], [6.585, 7.92, 23.754], [1.245, 10.475, 19.562], [1.336, 5.074, 21.745], [0.457, 3.673, 14.41], [8.099, 7.388, 17.406], [6.965, 6.533, 19.951], [1.6, 0.644, 17.694], [1.666, 8.551, 19.382], [8.333, 5.075, 21.746], [8.335, 3.82, 23.328], [6.901, 9.592, 18.723], [10.085, 2.672, 23.753], [3.084, 7.919, 23.751], [4.835, 2.348, 21.938], [10.085, 7.923, 23.753], [5.763, 0.99, 14.558], [5.7, 8.475, 16.387], [1.117, 1.593, 14.151], [8.333, 10.324, 21.741], [10.141, 9.281, 14.915], [9.99, 3.816, 19.022], [4.525, 3.639, 17.395], [1.504, 5.924, 17.904], [8.334, 7.599, 21.937], [2.921, 6.139, 20.058], [4.89, 0.981, 17.824], [8.282, 4.928, 19.604], [3.074, 0.806, 20.086], [6.718, 3.782, 19.79], [9.075, 3.022, 17.073], [6.584, 1.234, 22.228], [8.106, 4.769, 17.563], [0.334, 2.698, 16.322], [10.084, 10.363, 23.694], [1.336, 9.07, 23.325], [4.834, 10.322, 21.744], [1.336, 2.351, 21.938], [8.349, 10.829, 19.588], [1.192, 4.835, 19.618], [4.836, 5.072, 21.743], [6.586, 2.67, 23.754], [6.585, 10.361, 23.7], [4.835, 9.068, 23.327], [2.114, 4.304, 15.568], [8.334, 2.351, 21.937], [3.084, 1.234, 22.229], [3.073, 7.398, 18.407], [1.334, 7.6, 21.936], [8.191, 6.037, 15.798], [10.084, 6.485, 22.229], [4.836, 3.819, 23.327], [4.28, 1.375, 9.247], [5.686, 0.632, 11.542], [2.055, 2.598, 9.777], [6.204, 6.055, 15.597], [4.879, 6.29, 18.32], [0.701, 5.725, 13.971], [7.403, 2.648, 13.876], [3.639, 6.83, 16.273], [8.459, 6.924, 14.035], [6.555, 10.774, 16.628], [10.268, 7.666, 18.119], [4.5, 8.704, 18.992], [1.659, 8.281, 16.907], [8.046, 1.791, 15.629], [2.86, 2.584, 17.068], [2.445, 4.549, 10.792], [3.965, 5.357, 12.102], [9.802, 9.604, 18.737], [1.267, 10.208, 15.696], [4.772, 4.43, 19.419], [8.857, 4.809, 10.974], [3.713, 10.478, 10.704], [3.332, 0.752, 15.544]]}, "run_times": ["melt and quench of 2 cells with the learned potential PET-MAD, 64 runs (167 atoms): 2,068 to 5,262 s each on 4 vCPUs (AMD EPYC, Intel Xeon).", "r²SCAN relaxation in VASP, 128 runs (167 atoms): 1,281 to 13,931 s each on 16 vCPUs (AMD EPYC, Intel Xeon).", "HSE06 single point in VASP, 4 runs (167 atoms): 1,666 to 3,541 s each on 16 vCPUs (AMD EPYC, Intel Xeon)."]}